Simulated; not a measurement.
{"formula": "Li2HPO3·H2O", "space_group": "P2_1/c", "property": "point defect", "of": {"defect": "O vacancy", "site": ["O", "4e", 0.1054, 0.5066, 0.8952]}, "method": {"name": "r²SCAN+rVV10 supercell at one k-point, searched from several starting structures in PBEsol, corrected for its size, and set against HSE06's band edges", "program": "VASP 6.6.1, with our DFT code for the band edges and the permittivity, and pydefect 0.10.1 for the correction", "known_error": "Seven anion vacancies' levels were 0.6 eV from measured ones on average; formation energies were 0.5 eV off for Schottky and Frenkel pairs, nearly all in halides, and a like calculation of neutral oxygen vacancies was 0.8 eV off."}, "notes": ["The remaining notes are on the crystal's structure and ground state.", "The gap in r²SCAN+rVV10 is typically 20 to 30% too narrow, by our tests."], "caution": "Some of these results are doubtful; see the notes after them.", "values": {"host_band_gap_eV": 7.91, "stable_charges": [2, 0, -2], "further_charges_may_be_stable": true, "transition_levels": [{"charges": "+2/0", "above_valence_band_eV": 2.65, "below_conduction_band_eV": 5.27}, {"charges": "0/-2", "above_valence_band_eV": 5.76, "below_conduction_band_eV": 2.16}], "formation_energy_with_fermi_level_at_valence_band_top_eV": {"+2": -3.27, "+1": -0.53, "0": 2.02, "-1": 8.51, "-2": 13.54}, "formation_energy_with_fermi_level_in_mid_gap_eV": 2.02, "growth_for_these_energies": {"chemical_potentials_from_elements_at_0_K_eV": {"O": -3.31}, "in_equilibrium_with": ["the phases into which the crystal would decompose, in its place", "solid Li₃PO₄ from the Materials Project", "solid LiH₂PO₄ from the Materials Project", "solid PH₃ from our own calculations"]}, "opposite_growth": {"chemical_potentials_from_elements_at_0_K_eV": {"O": -3.2}, "in_equilibrium_with": ["the phases into which the crystal would decompose, in its place", "solid H₂O from the Materials Project"], "adds_to_formation_energy_eV": 0.11}, "capture_of_a_carrier": {"charge_before": 2, "captures": "electron", "zero_phonon_line_eV": 5.18, "relaxation_energy_eV": 3.7, "mean_phonon_energy_meV": null, "huang_rhys_factor": null, "classical_barrier_to_nonradiative_capture_eV": null, "emission_peak_if_radiative_eV": 1.48, "emission_width_at_300_K_eV": 1.09}}, "structure": {"cell": {"a": 4.985, "b": 8.975, "c": 16.646, "beta": 93.41}, "sites": [["Li", "4e", 0.1771, 0.1478, 0.0468], ["Li", "4e", 0.1887, 0.6796, 0.6114], ["Li", "4e", 0.3047, 0.6686, 0.9461], ["Li", "4e", 0.3069, 0.1569, 0.4399], ["H", "4e", 0.0755, 0.7358, 0.2511], ["H", "4e", 0.2271, 0.0111, 0.8078], ["H", "4e", 0.2271, 0.0632, 0.288], ["H", "4e", 0.3062, 0.0225, 0.6818], ["H", "4e", 0.2884, 0.0802, 0.1984], ["H", "4e", 0.3886, 0.7341, 0.2426], ["P", "4e", 0.2002, 0.0113, 0.602], ["P", "4e", 0.3023, 0.0019, 0.8905], ["O", "4e", 0.1054, 0.5066, 0.8952], ["O", "4e", 0.18, 0.6394, 0.4222], ["O", "4e", 0.185, 0.1425, 0.9276], ["O", "4e", 0.2238, 0.7112, 0.7281], ["O", "4e", 0.2623, 0.1378, 0.2473], ["O", "4e", 0.3021, 0.1481, 0.5581], ["O", "4e", 0.3106, 0.6331, 0.0671], ["O", "4e", 0.3907, 0.0002, 0.1028]], "relaxed_in": "r²SCAN+rVV10", "starting_structure": "a calculated one from the Materials Project"}, "ground_state": {"method": "r²SCAN+rVV10", "program": "our DFT code", "energy_above_hull_meV_per_atom": 18, "magnetic_order": "none"}, "notes_on_the_results": {"notes": ["Charges from +2 to −2 were calculated, in a supercell of 160 atoms whose images lie 10.0 Å apart. There, at one mean-value k-point, away from Γ, VASP relaxed 13 defect structures with PBEsol, and then, with r²SCAN+rVV10, the best at each charge that the defect held. A relaxation stops, often at its first step in the second functional, once it is predicted to gain under 4 meV more in the first or 8 meV in the second, and that gain is counted. One that runs out of steps may have up to 50 meV left. The size correction (after Kumagai and Oba) uses a static permittivity of 4.0 to 5.9 by axis. Of the eight sites that O has, only three were calculated.", "Aligned by the mean electrostatic potential, HSE06's valence-band top lies 0.72 eV below r²SCAN+rVV10's, and its conduction-band bottom 0.39 eV above r²SCAN+rVV10's, whose gap is 6.81 eV with the supercell's settings. Unless it is said below, a deep level stays put while those edges move, so its depth changes by that edge's shift.", "The level (+2/0) takes more than one electron at once, but there the charge +1 lies 0.09 eV higher, so near that a negative U isn't shown. The level (0/−2) takes more than one electron at once (negative U), and there the charge −1 lies 0.72 eV higher.", "At a charge of +2, one Li atom nearby moves 1.6 Å away from the site, and then has 4 O at 1.95 to 2.12 Å, while 2 other Li atoms move 1.3 to 1.5 Å. At a charge of 0, its nearest P (at first 1.53 Å away) moves about 0.2 Å inwards. At a charge of −2, one H atom nearby moves 1.4 Å, and then has 1 O at 1.02 Å, while 3 other H atoms move 0.8 to 1.2 Å.", "By these energies the crystal can't form from H₂ and O₂ at 1000 K and 1 bar (−0.71 eV for H and −1.10 eV for O), so, of the growths that its competing phases allow, the one that needs the least of those gases is taken, whether or not it is the best. These energies put the crystal 17 meV per atom above its competing phases of other formulas, which is within the functional's error, so it is taken as level with them, which narrows the chemical potentials' range or fixes them.", "At a charge of +2 the defect can capture an electron from the conduction-band bottom, which frees 5.18 eV. The atoms then rearrange, by 10.7 amu^½ Å in mass-weighted distance, and give 3.70 eV to phonons, so the emission peaks at 1.48 eV. Of that relaxation, 0.29 eV is the correction for the cell's size, mostly for the ions' polarisation beyond it. The motion and its forces are only those within the cell. An atom moves by 1.5 Å or more, so that distance is too long if a like site lies nearer. By the forces that set off that motion, the phonons' mean energy is 32 meV, and so the Huang–Rhys factor is 114. That makes the band 0.81 eV wide at half its height in the cold, and 1.09 eV at 300 K. The two states' parabolas cross 0.15 eV up, which is the classical barrier to capture without light. Any error in HSE06's gap passes into these energies. This capture is at the level (+2/+1), 2.74 eV above the valence-band top and 5.18 eV below the conduction-band bottom. That isn't among the levels above, since the state at a charge of +1 misses being stable by 0.09 eV where it comes nearest. In that state, with one unpaired electron and 84% of the atoms' spin on one P and two O, one H atom nearby moves 2.2 Å, into the empty site, and then has 1 P at 1.45 Å. One pair of parabolas doesn't describe so long a move, so the phonons' energy, the Huang–Rhys factor and the barrier can't be trusted. The electron is taken from its band's edge, though by this method it first traps itself in this crystal, by 1.30 eV, which would lower the zero-phonon line by as much. In our tests in GaN, this method's emission peaks were 0.15 to 0.9 eV too low.", "It didn't settle on every site, so a lower one may have been missed.", "With the Fermi level less than 1.63 eV above the valence-band top, or less than 1.15 eV below the conduction-band bottom, its energy is below zero, so it would form until it had pushed the Fermi level back.", "Only the nearest neighbours are listed, so longer bonds may be left out. HSE06 often makes so wide a gap too narrow, by a few tenths of an eV or, in the widest, by over 2 eV, so levels may lie further from one edge or both than is given, and one just inside the true gap may be missed. The edges' error also passes into the formation energies of charged states, and of those with a shallow or localised carrier."]}, "run_times": {"this_property": ["Our DFT code, r²SCAN single point, 2 runs (80 atoms): 9 s (16 k-points) and 26 s (60 k-points) on 16 vCPUs (AMD EPYC).", "Our DFT code, r²SCAN single point with band energies, 3 runs (80 atoms): from 11 s (16 k-points, bands at 5 k-points) to 33 s (16 k-points, bands at 44 k-points) on 16 vCPUs (AMD EPYC), summing to 57 s.", "Our DFT code, HSE06 single point with band energies (80 atoms, 8 k-points, bands at 2 k-points): 3.5 min on 32 vCPUs (AMD EPYC).", "Our DFT code, r²SCAN DFPT Γ-point phonons, permittivity and Born charges with their ground state (80 atoms, 16 k-points, further k-points of its own for the field's response): 4.7 min on 16 vCPUs (AMD EPYC).", "pydefect, finite-size charge corrections, 15 runs: 2 to 4 s each on 4 vCPUs, summing to 45 s.", "Its runs, timed or not, include those on the perfect crystal, and any on an element, but not those behind its hull of competing phases."]}}